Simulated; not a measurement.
{"formula": "Ti3AlC2", "space_group": "P6_3/mmc", "property": "relaxed structure and ground state", "method": {"name": "LAK", "program": "VASP 6.6.1", "in_general": "The crystal is relaxed with density functional theory in VASP, a plane-wave PAW code, using LAK, a meta-GGA functional, with spin. DFT starts from a learned potential's guess (PET-MAD or PET-OMat) where that lies near the starting structure, and from the starting structure too where the guess goes far. A few collinear magnetic orders are tried wherever a moment survives, and the relaxation keeps the starting symmetry unless such an order lowers it. All this is at 0 K, for perfectly ordered crystals, without zero-point energy, spin–orbit coupling, a Hubbard U or long-range dispersion forces. VASP gives the energies, forces and stresses, and our own optimiser moves the atoms and the cell, with the stress corrected for the finite cutoff."}, "structure": {"cell": {"a": 3.084, "c": 18.735}, "sites": [["Ti", "2a", 0, 0, 0], ["Ti", "4f", "1/3", "2/3", 0.1273], ["Al", "2b", 0, 0, 0.25], ["C", "4f", "1/3", "2/3", 0.5693]], "relaxed_in": "LAK", "starting_structure": "a calculated one from the Materials Project", "before_relaxation": {"space_group": "P6_3/mmc", "cell": {"a": 3.072, "c": 18.624}, "sites": [["Ti", "2a", 0, 0, 0], ["Ti", "4f", "1/3", "2/3", 0.1274], ["Al", "2b", 0, 0, 0.25], ["C", "4f", "1/3", "2/3", 0.5695]]}}, "values": {"volume_Å3_per_atom": 12.86, "density_g_per_cm3": 4.19, "formation_energy_eV_per_atom": -0.798, "band_gap_eV": 0.0, "magnetic_order": "none"}, "notes_on_the_results": {"notes": ["Relaxed Ti₃AlC₂: space group P6_3/mmc, 12 atoms in the primitive cell, 12.86 Å³ per atom, 4.19 g/cm³", "Neighbours: Ti1 has 6 C at 2.20 Å and 12 Ti (6 at 2.98 and 6 at 3.08 Å) [TiC₆ octahedron]. Ti2 has 3 C at 2.09 Å, 3 Al at 2.91 Å and 9 Ti (3 at 2.98 and 6 at 3.08 Å). Al has 6 Ti at 2.91 Å and 6 Al at 3.08 Å [anticuboctahedron]. C has 6 Ti (3 at 2.09 and 3 at 2.20 Å) [CTi₆ octahedron, angles 88 to 95°].", "Formation energy: −0.798 eV per atom, from ω-Ti (space group P6/mmm, ferrimagnetic in LAK, unlike the real metal; LAK puts this form 16 meV per atom lower than hcp Ti), fcc Al (space group Fm-3m) and graphite (space group P6_3/mmc).", "Magnetism: no moments. No lower state came from starting with parallel spins.", "Band gap (LAK): none, so it is a metal. The density of states at the Fermi level, averaged over about 0.1 eV, is 0.26 per eV per atom."]}, "run_times": {"this_calculation": ["VASP, LAK single point, 4 runs (12 atoms): from 2.8 min (36 k-points, spin-polarised, light settings) to 7.7 min (200 k-points, spin-polarised, light settings) on 4 vCPUs (AMD EPYC), summing to 17 min.", "The learned potential PET-OMat, finite-difference Hessian to precondition DFT's relaxation (12 atoms): 12 s on 4 vCPUs (AMD EPYC).", "VASP, LAK relaxation (12 atoms, 200 k-points, 4 steps): 6.2 min on 16 vCPUs (AMD EPYC).", "VASP, LAK single point with band energies (12 atoms, 507 k-points, bands at 90 k-points): 4.0 min on 16 vCPUs (Intel Xeon).", "Together these used 3.9 vCPU-hours."]}}